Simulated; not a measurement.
{"formula": "C10H10F2O6", "space_group": "P-1", "property": "Bader charges", "method": {"name": "r²SCAN+rVV10, with Bader's analysis of the density", "program": "our DFT code", "known_error": "In our tests on over 100 crystals, our DFT code's and VASP's mean charges of an element differed by 0.01 e in the median, and by about 0.3 e at most, in perchlorates, where our DFT code's match a calculation with all the electrons."}, "notes": ["Sites are numbered by element in the order of the structure's list, and are given only where an element's atoms differ by 0.05 e or more.", "A Bader charge is not an oxidation state: in a salt it's usually smaller, and in an alloy it also counts how the atoms share the space.", "Our own script averages the atoms' charges, and gives any maximum of the density on a bond between two like atoms of a non-metal or metalloid to those atoms.", "The remaining notes are on the crystal's structure and ground state.", "In a crystal of molecules, the gap in r²SCAN+rVV10 was typically 35 to 45% narrower than by G₀W₀ in our tests."], "structure": {"cell": {"a": 7.257, "b": 7.378, "c": 9.942, "alpha": 76.73, "beta": 77.93, "gamma": 87.95}, "sites": [["C", "2i", 0.0602, 0.3359, 0.2465], ["C", "2i", 0.0659, 0.986, 0.7409], ["C", "2i", 0.1149, 0.7807, 0.7446], ["C", "2i", 0.1811, 0.0832, 0.8111], ["C", "2i", 0.1844, 0.5782, 0.3229], ["C", "2i", 0.2139, 0.6927, 0.8657], ["C", "2i", 0.2324, 0.9534, 0.5248], ["C", "2i", 0.3276, 0.4849, 0.4049], ["C", "2i", 0.3234, 0.0042, 0.8675], ["C", "2i", 0.3819, 0.8069, 0.8705], ["H", "2i", 0.0852, -0.0033, 0.2257], ["H", "2i", 0.1131, 0.688, 0.3696], ["H", "2i", 0.1464, 0.2276, 0.8103], ["H", "2i", 0.2461, 0.6312, 0.2115], ["H", "2i", 0.2646, 0.4382, 0.5167], ["H", "2i", 0.3922, 0.3671, 0.3648], ["H", "2i", 0.4067, 0.0833, 0.9136], ["H", "2i", 0.4378, 0.5873, 0.3939], ["H", "2i", 0.4327, 0.3312, 0.0344], ["H", "2i", 0.492, 0.8039, 0.7772], ["O", "2i", 0.0285, 0.4508, 0.3319], ["O", "2i", 0.1132, 0.066, 0.5881], ["O", "2i", 0.205, 0.3205, 0.1645], ["O", "2i", 0.2487, 0.7887, 0.6155], ["O", "2i", 0.3129, 0.9902, 0.4037], ["O", "2i", 0.4474, 0.7256, 0.9946], ["F", "2i", 0.0856, 0.6742, 0.9894], ["F", "2i", 0.2688, 0.5174, 0.853]], "relaxed_in": "r²SCAN+rVV10", "starting_structure": "a measured one from the Crystallography Open Database"}, "values": {"mean_charges_e": {"C": 0.7, "H": 0.13, "O": -1.16, "F": -0.67}, "charges_of_unlike_sites_e": {"C1": 1.73, "C2": 0.41, "C3": 0.48, "C4": -0.05, "C5": 0.37, "C6": 1.2, "C7": 2.31, "C8": 0.0, "C9": -0.05, "C10": 0.57, "H1": 0.12, "H2": 0.06, "H3": 0.09, "H4": 0.11, "H5": 0.04, "H6": 0.03, "H7": 0.13, "H8": 0.04, "H9": 0.63, "H10": 0.11, "O1": -1.14, "O2": -1.1, "O3": -1.22, "O4": -1.11, "O5": -1.24, "O6": -1.16}, "mean_basin_volumes_Å3": {"C": 7.3, "H": 5.7, "O": 15.1, "F": 14.2}}, "ground_state": {"method": "r²SCAN+rVV10", "program": "our DFT code", "energy_above_hull_meV_per_atom": 267, "magnetic_order": "none"}, "notes_on_the_results": {"notes": ["The remaining notes are on the crystal's structure and ground state.", "Its volume ends 5% smaller than in the measured structure from which it began. The calculation leaves out thermal and zero-point expansion."]}, "run_times": {"this_property": ["Our DFT code, r²SCAN+rVV10 single point with Bader charges (56 atoms, 75 k-points): 24 s on 16 vCPUs (AMD EPYC)."]}}